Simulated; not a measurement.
{"formula": "LiTl3Zr2Se6", "space_group": "C2/m", "property": "electric field gradients and quadrupole couplings", "method": {"name": "r²SCAN+rVV10", "program": "dft", "known_error": "In our tests on 74 crystals, 83 quadrupole couplings of various elements lay typically 10% from the measured ones, and within 25% four times in five, though small ones can be far off."}, "notes": ["The gradients are for atoms at rest. Vzz is the tensor's principal value of largest size. A coupling is the size of eQVzz/h, for the isotope's tabulated quadrupole moment Q (Stone, IAEA, INDC(NDS)-0833, 2021). A site's number counts its element's sites in the structure's order.", "Spin–orbit coupling is left out, which can move the gradients at and beside Tl. In our tests it moved some heavy elements' by next to nothing, and Bi's in Bi₂Se₃ by over half.", "We haven't compared a gradient at Tl1 and Tl2 with measurement, so the known error doesn't cover it.", "The remaining notes are on the crystal's structure and ground state.", "Without spin–orbit coupling, a narrow gap in r²SCAN+rVV10 of a compound of Sb, Te, Hg or Tl can be too wide as well as too narrow."], "values": {"sites": {"Li": {"Vzz_1e21_V_per_m2": -0.017, "asymmetry": 0.37, "Vzz_axis": "at 14° to its shortest bond (to Se)", "isotope": "7Li", "quadrupole_coupling_size_MHz": 0.016, "highest_NQR_line_MHz": 0.008}, "Tl1": {"Vzz_1e21_V_per_m2": -10.6, "asymmetry": 0.33}, "Tl2": {"Vzz_1e21_V_per_m2": -8.3, "asymmetry": 0.61}, "Zr": {"Vzz_1e21_V_per_m2": -1.01, "asymmetry": 0.23, "isotope": "91Zr", "quadrupole_coupling_size_MHz": 4.29, "highest_NQR_line_MHz": 1.27}, "Se1": {"Vzz_1e21_V_per_m2": 2.89, "asymmetry": 0.2}, "Se2": {"Vzz_1e21_V_per_m2": 3.45, "asymmetry": 0.1}}}, "structure": {"cell": {"a": 6.825, "b": 11.825, "c": 7.957, "beta": 106.37}, "sites": [["Li", "2a", 0, 0, 0], ["Tl", "2d", 0, 0.5, 0.5], ["Tl", "4h", 0, 0.1616, 0.5], ["Zr", "4g", 0, 0.3333, 0], ["Se", "4i", 0.279, 0, 0.806], ["Se", "8j", 0.2406, 0.1738, 0.2016]], "relaxed_in": "r²SCAN+rVV10", "starting_structure": "a calculated one from the Alexandria database"}, "ground_state": {"method": "r²SCAN+rVV10", "program": "dft", "energy_above_hull_meV_per_atom": 2, "magnetic_order": "none"}, "run_times": {"this_property": ["r²SCAN+rVV10 single point with electric field gradients (12 atoms, 180 k-points): 12 s on 16 vCPUs (Intel Xeon)."]}}